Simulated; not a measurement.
{"formula": "Ni3Ir3Ga2", "space_group": "Pmmm", "property": "plasma frequency and Fermi velocity", "method": {"name": "r²SCAN", "program": "The DFT code and BoltzTraP2 26.3.1", "known_error": "In our tests on 28 metals, its plasma frequencies missed the measured ones by 13% in the median and were mostly too high, most of all in the magnets Fe and FeSn, at 1.7 and 2.6 times the measured."}, "notes": ["BoltzTraP2 interpolated the bands from 1176 irreducible k-points. The sums over the Fermi surface are at 300 K, without spin–orbit coupling. The plasma frequency is Drude's, unscreened. All electrons are taken to have one mean free path λ, which isn't calculated. Correlations that make electrons heavier are left out.", "These are the figures of the magnetic order that is given, and can change much with that order.", "The remaining notes are on the crystal's structure and ground state.", "r²SCAN can give a metal moments that are too large, or that the real one lacks, and can choose the wrong order."], "caution": "The crystal's structure or ground state is in some doubt; see the notes after the results.", "values": {"plasma_frequency_eV": 2.24, "rms_fermi_velocity_1e5_m_per_s": 2.13, "resistivity_times_mean_free_path_1e-16_ohm_m2": 23.6, "lowest_plasma_frequency_eV": 1.52, "highest_plasma_frequency_eV": 2.65, "resistivity_times_mean_free_path_along_best_axis_1e-16_ohm_m2": 18.4, "resistivity_times_mean_free_path_along_worst_axis_1e-16_ohm_m2": 42.4}, "structure": {"cell": {"a": 4.164, "b": 4.177, "c": 5.855}, "sites": [["Ni", "1a", 0, 0, 0], ["Ni", "2s", 0.5, 0, 0.2407], ["Ir", "1c", 0, 0, 0.5], ["Ir", "1f", 0.5, 0.5, 0], ["Ir", "1h", 0.5, 0.5, 0.5], ["Ga", "2r", 0, 0.5, 0.2444]], "relaxed_in": "r²SCAN", "starting_structure": "a calculated one from the Alexandria database"}, "ground_state": {"method": "r²SCAN", "program": "dft", "energy_above_hull_meV_per_atom": 48, "magnetic_order": "antiferromagnetic", "kind_of_order_is_decided_in_this_method": false}, "notes_on_the_results": {"notes": ["The plasma frequency is 2.65 eV along a, 2.40 along c and 1.52 along b, with a root mean square of 2.24. On their own k-mesh, these sums have 0.54 states per eV and atom at the Fermi level.", "The resistivity times λ is 18.4 × 10⁻¹⁶ Ω m² along a, 20.4 along c and 42.4 along b, with a harmonic mean of 23.6.", "The remaining notes are on the crystal's structure and ground state.", "The magnetic order is undecided, since the lowest states are too close to rank with confidence."]}, "run_times": {"this_property": ["r²SCAN single point with band energies, 11 runs (16 atoms, 420 k-points, spin-polarised): from 30 s (bands at 80 k-points) to 68 s (bands at 320 k-points) on 16 vCPUs (AMD EPYC), summing to 9.4 min.", "BoltzTraP2, band interpolation and Boltzmann transport, 4 runs (16 atoms): from 9 s (22 bands, 80 irreducible k-points) to 19 s (22 bands, 1,176 irreducible k-points) on 4 vCPUs (AMD EPYC), summing to 51 s.", "Together these used 2.6 vCPU-hours."]}}